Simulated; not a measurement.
{"material": "amorphous Al₇₈Zr₂₂ oxide", "family": "silicate glasses and oxynitrides", "design": {"base": "Al", "second": "Zr", "second_percent": 22, "third": null, "third_percent": 0, "fourth": null, "fourth_percent": 0, "nitrogen": 0}, "nominal_atomic_percent": {"Al": 29.89, "O": 61.69, "Zr": 8.43}, "method": "One cell of this glass, which learned potentials quenched from the melt and DFT then relaxed. One cell's values scatter about the glass's. Springs kept the hot anions from pairing. So fast a quench leaves more disorder than a real glass has, and the composition may really crystallise or unmix. VASP then calculated the cells in r²SCAN+rVV10 at one k-point, without spin. A cell counts as relaxed if no force is over 0.15 eV/Å. A learned potential proposes how the ions follow a strain or a field, and directions in which it slides are pinned. That can leave one cell's modulus a fifth too high. The moduli are Voigt's averages, an upper bound. Neighbours are counted within 1.32 times the cation's usual distance to its three nearest anions, and their means are over the cations. The mean bond length averages each kind of bond's median. The formation energy is from the elements' crystals and molecules, whose runs had their own cutoff and k-meshes, with no correction. The electrons' responses are plain r²SCAN's. The spectrum is of independent electrons on a finer mesh, with the empty bands raised by HSE06's shift. Tauc's line is fitted where α is 30,000 to 200,000 per cm, and no gap is given where it ends well below the cells' lowest transitions. The index is at 633 nm, from ε∞ in a finite field, with that spectrum's dispersion.", "check_against_measurements": {"summary": "Against measurements on dense films and bulk glasses of oxides and oxynitrides, this method's mean error, and its root-mean-square error in a change, were: density 1% low and 5% (45 cases); Young's modulus 18% low and 21% (29 cases); index 1% high and 3% (34 cases); dielectric constant κ 3% low and 37% (76 cases); Tauc gap 13% low and 23% (31 cases, and 1 with no value). Over amorphous materials of all sorts, they were 1% high and 2% for 50 bond lengths, and 1% high and 13% for 53 coordination numbers. No formation energy or thermal conductivity was compared.", "properties": {"density": {"bar": "met", "least_change_taken_as_resolved": "12%"}, "Young's modulus": {"bar": "missed, with an error in a change of 21% (23% among films), against a bar of 11% and 64% for predicting no change", "least_change_taken_as_resolved": "26%"}, "refractive index": {"bar": "missed, with an error in a change of 4.1% among films, against a bar of 3.5% and 19% for predicting no change", "least_change_taken_as_resolved": "7%"}, "dielectric constant κ": {"bar": "missed, with an error in a change of 37% (45% among films), against a bar of 15% and 90% for predicting no change", "least_change_taken_as_resolved": "45%"}, "Tauc gap": {"bar": "missed, with an error in a change of 23%, against a bar of 9% and 39% for predicting no change", "least_change_taken_as_resolved": "26%"}, "mean bond length": {"bar": "missed, with an error in a change of 2.7% among films, against a bar of 2% and 22% for predicting no change", "least_change_taken_as_resolved": "4%"}, "mean coordination number": {"bar": "missed, with an error in a change of 13% (15% among films), against a bar of 10% and 69% for predicting no change", "least_change_taken_as_resolved": "17%"}}}, "atoms_in_the_cell": {"Al": 30, "O": 63, "Zr": 9}, "density_g_per_cm3": 3.85, "youngs_modulus_gpa": 165.372, "mean_coordination": 5.0, "mean_bond_length_angstrom": 1.897, "formation_energy_ev_per_atom": -3.353, "static_dielectric_constant": 11.833, "refractive_index": 1.821, "tauc_gap_ev": 5.659, "bulk_modulus_gpa": 124.779, "shear_modulus_gpa": 64.643, "electronic_dielectric_constant": 3.248, "hse06_gap_between_levels_at_gamma_ev": 5.691, "failures": [], "structure_from_the_learned_potential": {"cubic_cell_side_angstrom": 10.44, "positions_angstrom": {"Al": [[0.96, 6.925, 10.247], [2.401, 2.101, 7.793], [7.729, 9.451, 2.408], [5.132, 2.587, 6.09], [6.766, 7.471, 5.212], [3.014, 3.558, 2.382], [0.951, 5.647, 7.582], [9.18, 7.01, 1.271], [4.444, 1.345, 9.821], [2.469, 8.642, 2.326], [7.844, 9.821, 7.664], [5.63, 3.537, 1.429], [6.889, 5.869, 10.157], [8.607, 3.944, 1.261], [4.883, 5.833, 6.813], [0.245, 8.6, 7.702], [7.364, 3.312, 3.955], [5.091, 3.913, 8.823], [9.414, 5.249, 5.221], [2.455, 9.732, 9.509], [9.144, 4.382, 8.624], [10.374, 0.349, 2.677], [7.77, 2.138, 8.943], [0.523, 5.166, 2.701], [1.62, 1.754, 0.313], [6.229, 9.046, 10.102], [1.902, 4.03, 9.593], [4.745, 0.354, 1.971], [2.437, 7.811, 5.659], [8.197, 6.72, 7.29]], "O": [[2.913, 0.626, 0.165], [10.269, 6.174, 3.976], [9.842, 7.952, 10.37], [5.922, 7.307, 10.276], [7.19, 3.384, 2.183], [2.828, 2.543, 3.783], [1.186, 1.414, 6.549], [3.474, 0.579, 8.255], [1.209, 2.336, 9.17], [7.865, 4.672, 4.807], [0.456, 1.027, 4.183], [5.892, 7.027, 3.813], [7.667, 9.087, 0.595], [8.886, 8.384, 7.8], [0.498, 0.711, 1.036], [3.608, 3.007, 9.212], [5.523, 3.948, 7.108], [6.009, 2.172, 9.154], [1.74, 6.118, 6.034], [8.833, 0.285, 1.861], [5.849, 4.47, 10.388], [9.626, 5.547, 7.028], [8.405, 1.957, 4.387], [8.567, 7.854, 2.62], [8.413, 0.476, 6.454], [4.667, 2.08, 1.374], [0.376, 6.323, 1.409], [3.282, 10.221, 2.822], [7.906, 5.707, 8.758], [3.36, 2.425, 6.191], [8.732, 2.935, 7.601], [8.512, 7.193, 5.493], [6.326, 9.362, 8.392], [0.705, 9.143, 2.848], [5.909, 2.474, 4.513], [4.052, 7.492, 6.446], [3.734, 8.619, 8.874], [0.157, 3.823, 5.304], [8.116, 5.663, 0.957], [4.508, 5.669, 8.567], [6.385, 9.104, 5.787], [1.983, 4.132, 7.551], [5.56, 0.89, 6.432], [2.065, 8.379, 0.366], [2.167, 4.905, 3.28], [4.115, 5.141, 5.252], [0.7, 8.538, 5.983], [1.078, 7.219, 8.416], [6.201, 10.309, 2.936], [5.21, 10.289, 0.305], [2.037, 3.323, 0.954], [8.384, 0.479, 9.063], [8.538, 3.303, 10.057], [2.384, 5.693, 10.182], [6.497, 6.575, 6.719], [2.636, 7.65, 3.895], [0.267, 4.931, 9.25], [3.074, 9.674, 5.739], [8.484, 9.664, 4.136], [3.864, 7.441, 1.716], [0.744, 9.838, 8.871], [4.501, 4.545, 2.302], [9.955, 3.833, 2.283]], "Zr": [[4.164, 6.303, 3.403], [3.861, 7.02, 10.101], [9.526, 9.968, 10.435], [4.633, 9.463, 7.079], [9.893, 8.189, 4.27], [9.773, 2.012, 5.917], [6.945, 0.503, 4.88], [2.298, 4.199, 5.393], [2.362, 0.873, 4.806]]}}, "structure_relaxed_by_dft": {"cubic_cell_side_angstrom": 10.44, "positions_angstrom": {"Al": [[0.951, 6.944, 10.25], [2.413, 2.11, 7.794], [7.719, 9.411, 2.432], [5.132, 2.589, 6.071], [6.812, 7.501, 5.239], [3.02, 3.575, 2.385], [0.949, 5.656, 7.59], [9.17, 7.009, 1.271], [4.434, 1.345, 9.843], [2.466, 8.642, 2.324], [7.747, 9.75, 7.544], [5.635, 3.532, 1.431], [6.881, 5.86, 10.151], [8.614, 3.931, 1.245], [4.899, 5.832, 6.81], [0.219, 8.614, 7.707], [7.38, 3.315, 3.935], [5.094, 3.902, 8.817], [9.419, 5.262, 5.214], [2.427, 9.741, 9.516], [9.15, 4.359, 8.619], [10.372, 0.351, 2.662], [7.758, 2.107, 8.917], [0.532, 5.16, 2.692], [1.592, 1.772, 0.308], [6.224, 9.039, 10.13], [1.907, 4.04, 9.581], [4.745, 0.348, 1.989], [2.445, 7.826, 5.669], [8.213, 6.693, 7.3]], "O": [[2.883, 0.64, 0.165], [10.301, 6.172, 3.977], [9.83, 7.959, 10.377], [5.91, 7.297, 10.273], [7.201, 3.369, 2.167], [2.845, 2.547, 3.778], [1.203, 1.419, 6.544], [3.478, 0.583, 8.258], [1.206, 2.351, 9.157], [7.878, 4.688, 4.762], [0.454, 1.018, 4.178], [5.877, 7.153, 3.85], [7.654, 9.051, 0.626], [8.865, 8.366, 7.788], [0.449, 0.746, 1.016], [3.601, 3.012, 9.2], [5.53, 3.942, 7.101], [5.992, 2.158, 9.148], [1.746, 6.139, 6.049], [8.815, 0.25, 1.874], [5.846, 4.458, 10.386], [9.63, 5.52, 7.031], [8.414, 1.961, 4.375], [8.573, 7.823, 2.647], [8.433, 0.496, 6.455], [4.684, 2.067, 1.362], [0.372, 6.321, 1.403], [3.279, 10.22, 2.832], [7.906, 5.682, 8.76], [3.363, 2.439, 6.189], [8.73, 2.926, 7.592], [8.55, 7.16, 5.496], [6.28, 9.363, 8.432], [0.71, 9.149, 2.832], [5.924, 2.486, 4.5], [4.079, 7.508, 6.44], [3.675, 8.615, 8.851], [0.165, 3.831, 5.301], [8.115, 5.653, 0.95], [4.521, 5.67, 8.564], [6.563, 9.122, 5.956], [1.994, 4.148, 7.547], [5.546, 0.88, 6.394], [2.06, 8.389, 0.374], [2.175, 4.915, 3.278], [4.121, 5.155, 5.255], [0.708, 8.558, 5.995], [1.046, 7.23, 8.422], [6.195, 10.285, 2.962], [5.176, 10.26, 0.326], [2.051, 3.337, 0.948], [8.331, 0.436, 9.028], [8.534, 3.276, 10.045], [2.379, 5.708, 10.164], [6.518, 6.561, 6.711], [2.632, 7.651, 3.9], [0.267, 4.924, 9.246], [3.083, 9.675, 5.735], [8.484, 9.644, 4.152], [3.857, 7.438, 1.719], [0.722, 9.847, 8.878], [4.519, 4.55, 2.315], [9.957, 3.831, 2.278]], "Zr": [[4.185, 6.329, 3.417], [3.853, 7.03, 10.09], [9.479, 9.98, 10.417], [4.618, 9.475, 7.11], [9.917, 8.184, 4.268], [9.787, 1.998, 5.915], [6.972, 0.521, 4.868], [2.296, 4.212, 5.399], [2.366, 0.876, 4.801]]}}, "run_times": ["melt and quench on the learned potential PET-MAD-S 1.6, 3 runs (99 atoms): 5,628 to 5,799 s each on 4 vCPUs (Intel Xeon).", "r²SCAN+rVV10 relaxation in VASP, 6 runs (99 to 102 atoms): 320 to 523 s each on 16 vCPUs (AMD EPYC).", "r²SCAN response to a field in VASP, 4 runs (99 to 102 atoms): 550 to 1,236 s each on 16 vCPUs (AMD EPYC, Intel Xeon).", "r²SCAN+rVV10 force constants in VASP, 4 runs (99 to 102 atoms): 390 to 1,020 s each on 16 vCPUs (AMD EPYC, Intel Xeon).", "r²SCAN+rVV10 elastic constants in VASP, 6 runs (99 to 102 atoms): 519 to 881 s each on 16 vCPUs (AMD EPYC, Intel Xeon).", "HSE06 levels in VASP, 4 runs (99 to 102 atoms): 122 to 187 s each on 16 vCPUs (AMD EPYC).", "r²SCAN optical spectrum in VASP, 4 runs (99 to 102 atoms): 349 to 625 s each on 16 vCPUs (AMD EPYC).", "melt and quench on the learned potential PET-MAD-S 1.6 (with VASP's single points, to correct its pressure), 3 runs (102 atoms): 7,954 to 7,985 s each on 4 vCPUs (AMD EPYC)."]}